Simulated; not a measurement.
{"formula": "YTe", "space_group": "P-6m2", "property": "orbital make-up of the electronic states", "method": {"name": "r²SCAN+rVV10, with Löwdin's projections of the states", "program": "our DFT code", "known_error": "In our tests on 61 crystals, our DFT code and VASP agreed within 0.05 eV on a centre and 1 point on a share nine times in ten, but another choice of orbitals often changes a share by 10 to 60% of itself, and typically moves a centre by 0.1 eV, or by 0.3 for an early metal's d and 0.7 for a metal's p."}, "notes": ["Our DFT code projects the states on free atoms' orbitals, made orthogonal by Löwdin's method, and our own script averages over energy, so counts and shares are approximate.", "A shell's centre is the mean energy of the middle 80% of its filled states, over all its element's atoms, and its marks are the means around their 10% and 90% points. Its count includes its share of the bonds, so a formally empty shell has one too.", "Energies are from the Fermi level, and states are counted down to −17 eV. A shell may have gaps between its marks, so its centre is a mean and needn't be a level. Weight in a distant band can pull a mark far out, and the centre too.", "Densities of states are of both spins, and are converged to about 5%, except beside narrow peaks and in dips. Those at the Fermi level are averaged over about 0.1 eV, so beside a steep edge they take in its tail.", "The rest of the states lies in shells that aren't named, such as most elements' outer s, or in no orbital, as between the atoms. Most metals' empty p shells aren't projected on, so their neighbours' counts and shares take in part of that weight.", "The d shell of Y is wide enough to take in part of the neighbours' states, so its weight in the filled states and at the Fermi level can be too high.", "These states are calculated without spin–orbit coupling, which would split Te 5p.", "The remaining notes are on the crystal's structure and ground state.", "r²SCAN+rVV10 can give a metal moments that are too large, or that the real one lacks, and can choose the wrong order."], "caution": "The crystal's structure or ground state is in some doubt; see the notes after the results.", "structure": {"cell": {"a": 4.088, "c": 4.048}, "sites": [["Y", "1a", 0, 0, 0], ["Te", "1d", "1/3", "2/3", 0.5]], "relaxed_in": "r²SCAN+rVV10", "starting_structure": "a calculated one from the Alexandria database"}, "values": {"filled_shells": {"Y 4d": {"electrons_per_atom": 2.2, "centre_eV": null, "lower_mark_eV": null, "upper_mark_eV": -0.4}, "Te 5s": {"electrons_per_atom": 1.6, "centre_eV": -12.18, "lower_mark_eV": -12.6, "upper_mark_eV": -11.6}, "Te 5p": {"electrons_per_atom": 4.5, "centre_eV": -3.82, "lower_mark_eV": -5.2, "upper_mark_eV": -2.6}}, "states_at_the_fermi_level_per_eV_per_atom": 0.28, "mean_states_per_eV_per_atom_in_ranges_from_the_fermi_level": {"−1.5 to 0 eV": 0.33, "−0.3 to 0 eV": 0.28, "0 to 0.3 eV": 0.28, "0 to 1.5 eV": 0.45}, "shares_at_the_fermi_level_percent": {"Y 4d": 87, "Te 5p": 5, "the rest": 8}, "states_at_the_fermi_level_per_eV_per_atom_of_its_element": {"Y 4d": 0.5, "Te 5s": 0.003, "Te 5p": 0.027}}, "ground_state": {"method": "r²SCAN+rVV10", "program": "our DFT code", "energy_above_hull_meV_per_atom": 9, "magnetic_order": "ferromagnetic"}, "notes_on_the_results": {"notes": ["Part of Y 4d lies far down, among the s bands, which pull its lower mark down to −8.4 eV, and can pull its centre too, which comes out at −2.76 eV, so neither is given as a value.", "Within 1.5 eV of the Fermi level the density of states, per eV and atom and averaged over about 0.1 eV, is highest (0.88) at +0.55 eV. It stays above half of that from +0.38 to +0.83 eV. Within 1.5 eV of the Fermi level it is lowest (0.008) at the lower end of that range.", "The remaining notes are on the crystal's structure and ground state.", "The crystal lies 9 meV per atom above another structure of this formula, one built by analogy with a form of ScTe, in space group P6_3/mmc."]}, "run_times": {"this_property": ["Our DFT code, r²SCAN+rVV10 single point with density of states (2 atoms, 900 k-points, 5,776-point k-mesh for the density of states, spin-polarised): 68 s on 4 vCPUs (Intel Xeon)."]}}